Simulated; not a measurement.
{"formula": "Rb3Pa2PuTe6", "space_group": "C2/m", "property": "electric field gradients and quadrupole couplings", "method": {"name": "r²SCAN+rVV10", "program": "dft", "known_error": "In our tests on 74 crystals, none a known magnet or with a U, 83 quadrupole couplings lay typically 10% from the measured ones, but small ones can be far off, and in four salts with nearly degenerate d orbitals Fe's Mössbauer splittings were mostly 1.6 to 3 times too large."}, "notes": ["The gradients are for atoms at rest. Vzz is the tensor's principal value of largest size. A coupling is the size of eQVzz/h, for the isotope's tabulated quadrupole moment Q (Stone, IAEA, INDC(NDS)-0833, 2021). A site's number counts its element's sites in the structure's order.", "Spin–orbit coupling is left out, which can move the gradients at and beside Pa, Pu and Te. In our tests it moved some heavy elements' by next to nothing, and Bi's in Bi₂Se₃ by over half.", "The gradients are those of the magnetic state, whose order, uneven filling of the orbitals or slight distortion can give a site a gradient or an asymmetry that the structure's symmetry forbids. Where it makes a site's atoms differ, the largest is given. An NQR line leaves out the hyperfine field of that order, which would split it.", "The remaining notes are on the crystal's structure and ground state.", "Few compounds of Pa have been made, so a missing competing phase is likelier than usual.", "A partly filled 5f shell has several states in r²SCAN, and a calculation can end in one that is up to 0.1 eV per atom above the lowest, with another gap and another ranking of the magnetic orders. In our tests, r²SCAN's volumes for metals with moments on uranium, plutonium or americium ran from 6% too small to 15% too large.", "DFT can miss strong correlation in the 5f bands of protactinium and plutonium, so the real states at the Fermi level may be quite different.", "r²SCAN+rVV10 can give a metal moments that are too large, or that the real one lacks, and can choose the wrong order."], "caution": "Some of these results are doubtful; see the notes after them.", "values": {"sites": {"Rb1": {"Vzz_1e21_V_per_m2": -3.24, "asymmetry": 0.17, "Vzz_axis": "at 38° to its shortest bond (to Te)", "isotope": "87Rb", "quadrupole_coupling_size_MHz": 10.5, "highest_NQR_line_MHz": 5.25}, "Rb2": {"Vzz_1e21_V_per_m2": -3.21, "asymmetry": 0.09, "Vzz_axis": "at 44° to its shortest bond (to Te)", "isotope": "87Rb", "quadrupole_coupling_size_MHz": 10.4, "highest_NQR_line_MHz": 5.19}, "Pa": {"Vzz_1e21_V_per_m2": null}, "Pu": {"Vzz_1e21_V_per_m2": null}, "Te1": {"Vzz_1e21_V_per_m2": null}, "Te2": {"Vzz_1e21_V_per_m2": null}}}, "structure": {"cell": {"a": 7.925, "b": 13.643, "c": 8.889, "beta": 107.16}, "sites": [["Rb", "2a", 0, 0, 0], ["Rb", "4g", 0, 0.3349, 0], ["Pa", "4h", 0, 0.1638, 0.5], ["Pu", "2d", 0, 0.5, 0.5], ["Te", "4i", 0.2326, 0, 0.7094], ["Te", "8j", 0.2375, 0.3297, 0.7069]], "relaxed_in": "r²SCAN+rVV10", "starting_structure": "a calculated one from the Alexandria database"}, "ground_state": {"method": "r²SCAN+rVV10", "program": "dft", "energy_above_hull_meV_per_atom": 0, "magnetic_order": "ferromagnetic", "kind_of_order_is_decided_in_this_method": false}, "notes_on_the_results": {"notes": ["In 10²¹ V/m², Vzz comes out as +7.82 (asymmetry 0.62) at Pa and −5.67 (asymmetry 0.81) at Pu. That isn't given as a value, since the f shell may be partly filled, and this calculation can't be relied on for which of its orbitals are filled.", "In 10²¹ V/m², Vzz comes out as +0.56 (asymmetry 0.12) at Te1 and −1.01 (asymmetry 0.77) at Te2. That isn't given as a value, since it changes much with the k-points.", "At Rb1, a coarser mesh of k-points changes the gradient by 8%.", "Where the asymmetry is near 1, Vzz's sign and axis say little.", "The remaining notes are on the crystal's structure and ground state.", "The ground state's moments on protactinium and plutonium are the spins alone, without the orbital moments that spin–orbit coupling brings. The real moments on protactinium and plutonium, and their order, may be quite different, and in many such metals they vanish.", "The magnetic order is undecided, since the lowest states are too close to rank with confidence.", "Spin–orbit coupling takes the ground state's density of states at the Fermi level from 0.41 to 0.51 per eV per atom."]}, "run_times": {"this_property": ["r²SCAN+rVV10 single point with electric field gradients (12 atoms, 448 k-points, spin-polarised): 13 min on 32 vCPUs (Intel Xeon).", "r²SCAN+rVV10 single point with electric field gradients (12 atoms, 192 k-points, spin-polarised): 12 min on 16 vCPUs (Intel Xeon).", "Together these used 10 vCPU-hours."]}}